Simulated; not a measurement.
{"formula": "AgCuGa2Te2Se2", "space_group": "C2", "property": "point defect", "of": {"defect": "Te on Se's site"}, "method": {"name": "HSE06 supercell at one k-point, with the atoms held where r²SCAN+rVV10 left them after a search in PBEsol, and corrected for its size", "program": "VASP 6.6.1, with our DFT code for the band gap and the permittivities, and pydefect 0.10.1 for the correction", "known_error": "This sort of defect wasn't checked systematically, but donors' levels deeper than 0.1 eV were 0.3 eV from measured ones on average, and anion vacancies' 0.5 eV."}, "notes": ["Charges from +2 to −2 were calculated, in a supercell of 48 atoms whose images lie 11.1 Å apart. There, at one mean-value k-point, away from Γ, VASP relaxed 15 defect structures with PBEsol, and then, with r²SCAN+rVV10, the best at each charge that the defect held. A relaxation stops, often at its first step in the second functional, once it is predicted to gain under 4 meV more in the first or 8 meV in the second, and that gain is counted. One that runs out of steps may have up to 50 meV left. The size correction (after Kumagai and Oba) uses a static permittivity of 12.0 to 12.6 by axis.", "An electron that might trap itself beside it wasn't sought. Only the nearest neighbours are listed, so longer bonds may be left out.", "The remaining notes are on the crystal's structure and ground state.", "r²SCAN+rVV10 puts Cu's and Ag's filled d levels too high, so such a compound's gap is typically 0.6 to 1.1 eV too narrow, and can close.", "With spin–orbit coupling a gap in r²SCAN+rVV10 is usually too narrow, so it needn't be nearer the real one than the gap without."], "structure": {"cell": {"a": 8.38, "b": 11.56, "c": 5.911, "beta": 134.21}, "sites": [["Ag", "2a", 0, 0, 0], ["Cu", "2b", 0, 0.7792, 0.5], ["Ga", "2a", 0, 0.5096, 0], ["Ga", "2b", 0, 0.2717, 0.5], ["Te", "4c", 0.2378, 0.6477, 0.9853], ["Se", "4c", 0.2315, 0.3855, 0.466]], "relaxed_in": "r²SCAN+rVV10", "starting_structure": "a calculated one from the Materials Project"}, "values": {"host_band_gap_eV": 1.19, "stable_charges": [0], "transition_levels": []}, "ground_state": {"method": "r²SCAN+rVV10", "program": "our DFT code", "energy_above_hull_meV_per_atom": 34, "magnetic_order": "none"}, "notes_on_the_results": {"notes": ["VASP then ran HSE06 on one of the defect's structures and on the perfect cell, with the atoms held. Those are the states that were stable in r²SCAN or might become so, and the hybrid hasn't tested any other charge. The valence-band top is the perfect cell's highest level, moved by r²SCAN's step from its k-point to the true top, and the gap of 1.2 eV is HSE06's by our DFT code. These values leave out spin–orbit coupling, which narrows the ground state's gap by 0.12 eV.", "The defect is neutral at every Fermi level, with no level found in the gap. No positive state was found to be stable in the gap. No negative state was found to be stable in the gap.", "Counting from the valence-band top, the study from r²SCAN+rVV10's energies, in the same gap, has no level in the gap.", "At a charge of 0, it has 1 Cu at 2.57 Å, 2 Ga at 2.60 to 2.63 Å and 1 Ag at 2.72 Å, where Se had 2 Ga at 2.45 Å, 1 Cu at 2.45 Å and 1 Ag at 2.62 Å."]}, "run_times": {"this_property": ["Our DFT code, r²SCAN single point, 2 runs (8 atoms): 11 s (48 k-points) and 45 s (200 k-points) on 4 vCPUs (Intel Xeon).", "Our DFT code, r²SCAN single point with band energies, 3 runs (8 atoms): from 13 s (112 k-points, bands at 4 k-points) to 39 s (120 k-points, bands at 180 k-points) on 4 vCPUs, summing to 75 s.", "Our DFT code, HSE06 single point with band energies (8 atoms, 75 k-points, bands at 2 k-points): 1.9 min on 16 vCPUs (Intel Xeon 6975P-C).", "Our DFT code, r²SCAN DFPT Γ-point phonons, permittivity and Born charges with their ground state (8 atoms, 200 k-points, further k-points of its own for the field's response): 2.9 min on 16 vCPUs (AMD EPYC).", "pydefect, finite-size charge corrections, 12 runs: 1 to 2 s each on 4 vCPUs (AMD EPYC), summing to 22 s.", "Its runs, timed or not, include those on the perfect crystal, and the semilocal search for the defect's structures."]}}